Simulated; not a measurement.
{"formula": "Pt2Cu", "space_group": "Pnma", "property": "plasma frequency and Fermi velocity", "method": {"name": "r²SCAN", "program": "The DFT code and BoltzTraP2 26.3.1", "known_error": "In our tests on 28 metals, its plasma frequencies missed the measured ones by 13% in the median and were mostly too high, most of all in the magnets Fe and FeSn, at 1.7 and 2.6 times the measured."}, "notes": ["BoltzTraP2 interpolated the bands from 1368 irreducible k-points. The sums over the Fermi surface are at 300 K, without spin–orbit coupling. The plasma frequency is Drude's, unscreened. All electrons are taken to have one mean free path λ, which isn't calculated. Correlations that make electrons heavier are left out."], "values": {"plasma_frequency_eV": 5.25, "rms_fermi_velocity_1e5_m_per_s": 4.54, "resistivity_times_mean_free_path_1e-16_ohm_m2": 8.84, "lowest_plasma_frequency_eV": 3.71, "highest_plasma_frequency_eV": 6.76, "resistivity_times_mean_free_path_along_best_axis_1e-16_ohm_m2": 5.46, "resistivity_times_mean_free_path_along_worst_axis_1e-16_ohm_m2": 16.1}, "structure": {"cell": {"a": 7.664, "b": 2.731, "c": 8.148}, "sites": [["Pt", "4c", 0.1206, 0.25, 0.2402], ["Pt", "4c", 0.1294, 0.25, 0.5809], ["Cu", "4c", 0.1249, 0.25, 0.9168]], "relaxed_in": "r²SCAN", "starting_structure": "a calculated one from the Alexandria database"}, "ground_state": {"method": "r²SCAN", "program": "dft", "energy_above_hull_meV_per_atom": 27, "magnetic_order": "none"}, "notes_on_the_results": {"notes": ["The plasma frequency is 6.76 eV along b, 4.81 along c and 3.71 along a, with a root mean square of 5.25. On their own k-mesh, these sums have 0.73 states per eV and atom at the Fermi level.", "The resistivity times λ is 5.46 × 10⁻¹⁶ Ω m² along b, 10.6 along c and 16.1 along a, with a harmonic mean of 8.84."]}, "run_times": {"this_property": ["r²SCAN single point with band energies, 8 runs (12 atoms, 264 k-points): from 11 s (bands at 90 k-points) to 29 s (bands at 320 k-points) on 16 vCPUs, summing to 3.0 min.", "BoltzTraP2, band interpolation and Boltzmann transport, 4 runs (12 atoms, 17 bands): from 10 s (224 irreducible k-points) to 20 s (1,368 irreducible k-points) on 4 vCPUs (Intel Xeon), summing to 56 s.", "Together these used 52 vCPU-minutes."]}}